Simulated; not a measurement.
{"formula": "C13H18N2O", "space_group": "P2_1", "property": "relaxed structure and formation energy", "method": {"name": "r²SCAN+rVV10", "program": "dft", "known_error": "On molecular and organic crystals with hydrogen in our tests, none with a Hubbard U, it put 14 formation energies 0.1 eV per atom below their measured enthalpies, and made volumes 5% too small, on average. Its competing phases and elements may have used any of our builds. Put on one zero, their energies agreed within 0.13 meV per atom in nine of ten, but about one magnetic run in fifty ended in another state."}, "notes": ["The hull is built from a list of measured and predicted phases of these elements, in the same method. Most of those were relaxed by a learned potential and then loosely by DFT, which in a few left the potential's cell as it was.", "The formation energy leaves out zero-point energy, which matters with so much hydrogen, and in our tests those of compounds rich in N–H bonds lay 0.06 to 0.19 eV per atom below their measured enthalpies.", "The cohesive energy is relative to free atoms, and not to free molecules.", "An organic compound can lie far above the hull and still keep, since its bonds change only over high barriers.", "The groups are judged by their atoms' distances, and leave out bonds to metals.", "A label such as C1 counts that element's sites, in the structure's order.", "The formation energy is relative to graphite, H₂ molecules, O₂ molecules and N₂ molecules.", "Our list of phases has no other structure of this formula, so none was compared.", "In a crystal of molecules, the gap in r²SCAN+rVV10 was typically 35 to 45% narrower than by G₀W₀ in our tests."], "values": {"formation_energy_eV_per_atom": -0.143, "energy_above_hull_meV_per_atom": 133, "cohesive_energy_eV_per_atom": 4.69, "band_gap_eV": 3.84, "gap_is_direct": true, "least_direct_gap_eV": 3.84, "density_g_per_cm3": 1.25, "volume_Å3_per_atom": 8.51, "magnetic_order": "none", "covalent_groups_of_non_metals_per_formula_unit": {"C13H18N2O": 1}, "dimensions_of_bonding": 0, "is_polar": true, "nearest_neighbours_Å": {"H–N": 1.01, "C–H": 1.08, "C–O": 1.23, "C–C": 1.39}, "neighbours": {"C1": "1 H at 1.10 Å, 1 N at 1.47 Å and 2 C at 1.51 and 1.56 Å", "C2 and C11": "2 H at 1.09 to 1.10 Å (107 to 109° apart), 1 N at 1.46 Å and 1 C at 1.53 Å (N–C–C 109 to 115°)", "C3, C8, C9, C12 and C13": "1 H at 1.08 to 1.09 Å and 2 C at 1.39 to 1.40 Å (C–C–C 119 to 121°)", "C4": "3 C (1 at 1.39, 1 at 1.40 and 1 at 1.51 Å)", "C5, C6 and C7": "2 H at 1.09 to 1.10 Å (105 to 109° apart) and 2 C at 1.50 to 1.56 Å (C–C–C 110 to 115°)", "C10": "1 O at 1.23 Å, 1 N at 1.36 Å and 1 C at 1.50 Å", "H1, H2, H3, H4, H5, H6, H8, H10, H11, H12, H13, H14, H15, H16, H17 and H18": "1 C at 1.08 to 1.10 Å", "H7": "1 N at 1.01 Å, facing 1 O at 1.98 Å (N–H···O 146°)", "H9": "1 N at 1.02 Å, facing 1 N at 2.15 Å (N–H···N 121°)", "O": "1 C at 1.23 Å", "N1 and N2": "1 H at 1.01 to 1.02 Å and 2 C at 1.36 to 1.47 Å (C–N–C 116 to 121°)"}, "lowest_mixture_of_other_formulas": [{"formula": "CH4", "space_group": "I-43m", "share_of_atoms": 0.368, "formation_energy_eV_per_atom": -0.258, "structure_is_from": "the Materials Project"}, {"formula": "C", "share_of_atoms": 0.309}, {"formula": "NH3·H2O", "space_group": "Pbca", "share_of_atoms": 0.206, "formation_energy_eV_per_atom": -0.675}, {"formula": "NH3", "space_group": "P2_13", "share_of_atoms": 0.118, "formation_energy_eV_per_atom": -0.365, "structure_is_from": "the Materials Project"}], "energy_above_that_mixture_meV_per_atom": 133}, "structure": {"cell": {"a": 6.697, "b": 7.849, "c": 11.344, "beta": 103.83}, "sites": [["C", "2a", 0.0223, 0.0052, 0.1944], ["C", "2a", 0.0539, 0.7152, 0.6591], ["C", "2a", 0.1291, 0.5, 0.0313], ["C", "2a", 0.132, 0.4399, 0.916], ["C", "2a", 0.154, 0.2645, 0.4237], ["C", "2a", 0.2006, 0.8729, 0.2288], ["C", "2a", 0.214, 0.1676, 0.5449], ["C", "2a", 0.2672, 0.437, 0.1338], ["C", "2a", 0.2745, 0.314, 0.9056], ["C", "2a", 0.3578, 0.9344, 0.3384], ["C", "2a", 0.3731, 0.0279, 0.5458], ["C", "2a", 0.4089, 0.3122, 0.1226], ["C", "2a", 0.4119, 0.2505, 0.008], ["H", "2a", 0.0183, 0.5972, 0.0402], ["H", "2a", 0.0891, 0.1232, 0.1691], ["H", "2a", 0.0897, 0.8066, 0.7353], ["H", "2a", 0.0762, 0.1106, 0.5651], ["H", "2a", 0.1471, 0.4008, 0.443], ["H", "2a", 0.1337, 0.7518, 0.2478], ["H", "2a", 0.2211, 0.5067, 0.7232], ["H", "2a", 0.1732, 0.7292, 0.6087], ["H", "2a", 0.1448, 0.8905, 0.4276], ["H", "2a", 0.276, 0.2511, 0.375], ["H", "2a", 0.2727, 0.8561, 0.1529], ["H", "2a", 0.2634, 0.4849, 0.2229], ["H", "2a", 0.2764, 0.257, 0.618], ["H", "2a", 0.2783, 0.2641, 0.8169], ["H", "2a", 0.4031, 0.9562, 0.6308], ["H", "2a", 0.5177, 0.0827, 0.5354], ["H", "2a", 0.5126, 0.2592, 0.2024], ["H", "2a", 0.5202, 0.1518, 0.9985], ["O", "2a", 0.4806, 0.5049, 0.6682], ["N", "2a", 0.0701, 0.5392, 0.7031], ["N", "2a", 0.2988, 0.9134, 0.4438]], "relaxed_in": "r²SCAN+rVV10", "before_relaxation": {"source": "a measured one from the Crystallography Open Database", "space_group": "P2_1", "cell": {"a": 6.794, "b": 8.125, "c": 11.675, "beta": 103.6}, "sites": [["C", "2a", 0.0185, 0, 0.1966], ["C", "2a", 0.0619, 0.709, 0.6671], ["C", "2a", 0.1308, 0.497, 0.0229], ["C", "2a", 0.1329, 0.437, 0.9124], ["C", "2a", 0.1433, 0.26, 0.4131], ["C", "2a", 0.191, 0.872, 0.2323], ["C", "2a", 0.2073, 0.171, 0.5308], ["C", "2a", 0.2624, 0.436, 0.1223], ["C", "2a", 0.2718, 0.316, 0.9042], ["C", "2a", 0.3484, 0.935, 0.3368], ["C", "2a", 0.3634, 0.038, 0.5339], ["C", "2a", 0.3973, 0.315, 0.113], ["C", "2a", 0.4042, 0.256, 0.0043], ["H", "2a", 0.0355, 0.5875, 0.03], ["H", "2a", 0.0762, 0.1068, 0.1754], ["H", "2a", 0.0883, 0.7848, 0.7337], ["H", "2a", 0.0908, 0.1305, 0.548], ["H", "2a", 0.1363, 0.3817, 0.4284], ["H", "2a", 0.137, 0.7799, 0.2536], ["H", "2a", 0.138, 0.463, 0.6691], ["H", "2a", 0.1629, 0.7333, 0.6232], ["H", "2a", 0.206, 0.8445, 0.4498], ["H", "2a", 0.2435, 0.2477, 0.3703], ["H", "2a", 0.2522, 0.8619, 0.1686], ["H", "2a", 0.26, 0.4869, 0.1979], ["H", "2a", 0.2616, 0.259, 0.5891], ["H", "2a", 0.2756, 0.2814, 0.8288], ["H", "2a", 0.3867, 0.9907, 0.6074], ["H", "2a", 0.4871, 0.0957, 0.5258], ["H", "2a", 0.4873, 0.2801, 0.1821], ["H", "2a", 0.4994, 0.1813, 0.998], ["O", "2a", 0.4928, 0.498, 0.6727], ["N", "2a", 0.0745, 0.537, 0.706], ["N", "2a", 0.293, 0.923, 0.439]]}}, "measured": ["Measured at 296 K: a = 6.794 Å, b = 8.125 Å, c = 11.675 Å and β = 103.60° (Matsuyama et al., Journal of the Chemical Society, Perkin Transactions 1, 2001; COD 7216877). The relaxed volume is 7.6% smaller. In the measured cell, the relaxed fractional coordinates put every atom but H within 0.17 Å of its measured place, and every H within 0.83 Å. A measured place of H is often rough, above all where it was found with X-rays, which hardly see H and put it too near the atom that it is bonded to."], "notes_on_the_results": {"notes": ["DFT reaches this structure both by itself and after a learned potential has taken the relaxation's first steps. No distortion of lower symmetry was looked for, except any that an order of spins or orbitals brings, so the crystal may be unstable against one.", "Its volume ends 8% smaller than in the measured structure from which it began. The calculation leaves out thermal and zero-point expansion.", "The strongest bonds, judged by their lengths, form separate C₁₃H₁₈ON₂ groups, and the shortest contact between those is H–O at 1.98 Å. Between atoms other than H it is O–N at 2.88 Å.", "No moments survive from a start with parallel spins.", "The band gap is direct, at the zone-boundary point k = (0, 0, 0.5). Here k is in the reciprocal axes of the conventional cell."]}, "run_times": {"relaxation_and_ground_state": ["The learned potential PET-MAD, first guess at the structure, which DFT may not use (68 atoms): 60 s on 4 vCPUs (AMD EPYC).", "r²SCAN+rVV10 single point, 2 runs (68 atoms, 16 k-points, spin-polarised): 13 to 19 s each on 16 vCPUs (AMD EPYC).", "r²SCAN+rVV10 relaxation, 3 runs (68 atoms): from 17 s (72 k-points, 2 steps) to 44 s (16 k-points, 15 steps) on 16 vCPUs (AMD EPYC), summing to 90 s.", "r²SCAN+rVV10 single point with band energies, 2 runs (68 atoms, 24 k-points): 25 s (bands at 32 k-points) and 29 s (bands at 68 k-points) on 16 vCPUs (AMD EPYC).", "Together these used 51 vCPU-minutes."]}}